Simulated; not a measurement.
{"subject": "A step of wet etching: the Si–Br bond of SiH(SiH₃)₂–Br, attacked in water by F⁻, with 3 further water molecules", "context": "The cluster is a free molecule that stands for one site of silicon after a halogen's etch, with no lattice to hold it. The etchant is met in ammonium fluoride and buffered HF. Clusters and etchants are crossed systematically, so this needn't be a workable etch, and one step's rate isn't a film's etch rate.", "cluster_smiles": "[SiH3][SiH:1]([SiH3])[Br:2]", "etchant_smiles": "[F-:3]", "numbered_atoms": "1 is the centre, 2 leaves it, and 3 or an atom like it attacks. Protons on N, O, S and halogens are free to move, so the names are of the starting forms.", "total_charge": -1, "method": {"search": "A learned potential (OrbMol-v2), with a correction for the solvent that we fitted to DFT, searched at random for the complexes, intermediates and saddles, with protons passing directly or by way of the other molecules. It kept only paths on which the named etchant breaks the named bond, though a water may bind the centre too, and which leave the cluster's other bonds whole. So an attack by another of the molecules, on another bond or on a capping group may be faster. Most of that search ran on a quicker network that we taught to copy the potential, which then refined the lowest. All structures are closed shells, so no path by way of radicals, or of the solid's own electrons and holes, was searched.", "structures_and_vibrations": "B3LYP-D4 in PySCF, in a C-PCM continuum of water with SMD's radii (but at least 2 Å for metals), then converged the lowest candidates, followed each saddle downhill to both its ends by relaxations in short steps, and gave the vibrations, by differences of its forces. Its basis is def2-SVP on H to F, and def2-TZVP on heavier atoms without the main groups' f functions, with diffuse functions on N, chalcogens and halogens. Every structure, vibration and energy here is from DFT or beyond. ", "energies": "Final energies are single points by PySCF, in the def2-TZVPD basis with density fitting, in SMD's continuum of water at 25 °C, with SMD18's radii for Br and I and at least 2 Å for each metal. Elements past Kr have def2's scalar-relativistic core potentials, and there is no other relativity, no spin–orbit coupling and no counterpoise correction. The second continuum is C-PCM, with 1.2 times the van der Waals radii (1.32 Å for H, and at least 2.4 Å for metals) and no surface tensions. The values in a vacuum are on the same structures. There most ions with two or more negative charges don't bind their last electrons, which only the basis holds in. CCSD(T) is a composite estimate of its basis limit in a vacuum, with ωB97M-V's solvation energy added: Hartree–Fock in quadruple zeta, MP2's correlation extrapolated from triple and quadruple zeta (both by PySCF), and Psi4's DLPNO-CCSD(T) less its local MP2 in triple zeta, with its normal cut-offs, but for a tight one on pairs and looser ones on triples. The bases are jun-cc-pV(n+d)Z for H, B to F and Al to Cl, cc-pwCVnZ for the d block, and aug-cc-pwCVnZ less its highest diffuse shell for the heavier p block, with core potentials from Cu on. The d block's outer cores and the heavier p block's d shells are correlated, and other cores are frozen. On 14 small reactions of ours, the local approximation was 0.014 eV (0.6% of their mean size) from canonical CCSD(T) on average, and at most 0.04 eV (3%), and bound every complex a little too weakly.", "charges_and_bond_orders": "Charges, Wiberg's bond orders (both in intrinsic atomic orbitals) and frontier levels are ωB97M-V's in SMD. Atoms are numbered by their lines in that point's own structure, and angles are in degrees.", "free_energies": "A free energy adds to each method's energy the zero-point and thermal terms of a rigid rotor and harmonic oscillator, with Grimme's free-rotor entropy for soft modes, at 1 mol/L. Each state is the lowest arrangement that was found for it, with no symmetry number or entropy of conformers, so values are for one bond. Changes of conformer and of hydrogen bonds, the moves of protons away from an intermediate's centre or within the reactants' and products' complexes, and a metal's uptake of water are all taken to be fast.", "barriers_and_rates": "The barrier is the largest rise in free energy along the path, from the separate reactants, their complex, or any intermediate that is reached before that rise's top. B3LYP-D4, with estimated thermal terms, judges which minima off the path are so reached. But where such a minimum seemed deep enough to raise the barrier, and its way in lay within about 30 kJ/mol of that top, ωB97M-V at 25 °C settles it for all methods. Every method's barrier is along the path that is lowest by ωB97M-V, which needn't be its own lowest. Rates are Eyring's, with no tunnelling or recrossing. The continuum is that of pure water at 25 °C at every temperature, which is a rough stand-in for a hot or concentrated bath, and its own entropy is counted in the energy. Bringing molecules together costs a gas's entropy here, so a barrier from the separate reactants probably grows too fast with temperature, by roughly 15 kJ/mol in 100 K, and these rates give no reliable activation energy."}, "known_errors": "These calculations missed their check against measurements, in every method. On 31 measured rates of molecules in water, ωB97M-V's barriers are 13 kJ/mol (17%) off on average, which is over a hundredfold in rate. It orders 49 of 53 clearly different pairs of molecules' rates rightly, but its differences are about as far off as the measured ones are large. Against 19 etch rates of Si, Ge and their compounds, each taken as one site's barrier, it's 27 kJ/mol (30%) off, and orders only 16 of 21 clear pairs rightly, so it doesn't predict selectivities. Its 22 activation energies are 30 kJ/mol (51%) too low on average. No molecule tested an oxidation, fluoride's attack on Si, or any bond of Si or Ge but Si–O, and nothing tested HfO₂, ZrO₂, a low-k film or any III–V compound but AlN. In our own tests, three new searches in place of the one, with an earlier and less thorough way of following them up, moved 102 barriers by 4 kJ/mol (6%) on average, 13 of them by over 10, and by at most 26. Converging and vibrating the structures again in a triple-zeta basis on every atom moved 21 smaller cases' barriers by 1.2 kJ/mol (1.4%) on average, and by at most 4. The forces leave out the grid's response. Adding it, on a finer grid, moved 34 structures' free energies by 0.3 kJ/mol on average (0.4% of a typical barrier), and by at most 3.", "separate_reactants": {"about": "The zero of every level is the cluster alone at 1 mol/L, and the etchant together with its waters at 1 mol/L, each in the continuum.", "cluster": {"centre": "Si2", "centre's_charge": 0.34, "centre's_neighbours": [{"atoms": "Si2–Br4", "group": "Br, which leaves", "length_ang": 2.293, "bond_order": 0.87, "charge": -0.33, "hydrogen_bonds_accepted": 0}, {"atoms": "Si2–Si1", "group": "SiH₃", "length_ang": 2.345, "bond_order": 0.98, "charge": 0.41, "angle_from_the_leaving_atom": 106}, {"atoms": "Si2–Si3", "group": "SiH₃", "length_ang": 2.346, "bond_order": 0.98, "charge": 0.41, "angle_from_the_leaving_atom": 106}, {"atoms": "Si2–H8", "group": "H", "length_ang": 1.485, "bond_order": 0.94, "charge": -0.11, "angle_from_the_leaving_atom": 105}], "highest_filled_eV": -9.566, "lowest_empty_eV": 0.53}, "etchant_with_its_waters": {"molecules": "F⁻ + 3 H₂O", "highest_filled_eV": -11.043, "imaginary_modes_counted_as_real_per_cm": ["44i"]}}, "mechanism": "associative: the centre takes a new group, and the bond breaks afterwards", "lowest_path_found": [{"point": "the reactants' complex", "molecules": "Si₃H₇Br + F⁻ + 3 H₂O", "free_energy_at_25_C_kJ_per_mol": {"ωB97M-V": 29.6, "PBE0-D3(BJ)": 37.0, "r²SCAN-D4": 31.0, "LC-ωPBE-D3(BJ)": 34.9, "ωB97M-V in C-PCM": 35.3}, "energy_without_thermal_terms_by_ωB97M-V_kJ_per_mol": -30.2, "centre": "Si2", "centre's_charge": 0.36, "centre's_neighbours": [{"atoms": "Si2–Br4", "group": "Br, which leaves", "length_ang": 2.294, "bond_order": 0.88, "charge": -0.33, "hydrogen_bonds_accepted": 0}, {"atoms": "Si2–Si1", "group": "SiH₃", "length_ang": 2.344, "bond_order": 0.97, "charge": 0.42, "angle_from_the_leaving_atom": 110}, {"atoms": "Si2–Si3", "group": "SiH₃", "length_ang": 2.344, "bond_order": 0.97, "charge": 0.42, "angle_from_the_leaving_atom": 110}, {"atoms": "Si2–H12", "group": "H", "length_ang": 1.491, "bond_order": 0.92, "charge": -0.14, "angle_from_the_leaving_atom": 102}], "imaginary_modes_counted_as_real_per_cm": ["9i"]}, {"point": "held point 1", "what": "No lower saddle was found for this part, in which Si2–F5 forms. In its place this is the structure relaxed with Si2–F5 held apart, from which DFT falls to the bonded side when it's let go.", "force_left_on_that_bond_eV_per_ang": 0.08, "free_energy_at_25_C_kJ_per_mol": {"ωB97M-V": 32.4, "PBE0-D3(BJ)": 35.1, "r²SCAN-D4": 32.0, "LC-ωPBE-D3(BJ)": 34.0, "ωB97M-V in C-PCM": 38.5}, "energy_without_thermal_terms_by_ωB97M-V_kJ_per_mol": -28.7, "centre": "Si2", "centre's_charge": 0.34, "centre's_neighbours": [{"atoms": "Si2–Br4", "group": "Br, which leaves", "length_ang": 2.312, "bond_order": 0.84, "charge": -0.35, "hydrogen_bonds_accepted": 0}, {"atoms": "Si2–Si1", "group": "SiH₃", "length_ang": 2.345, "bond_order": 0.98, "charge": 0.41, "angle_from_the_leaving_atom": 103}, {"atoms": "Si2–Si3", "group": "SiH₃", "length_ang": 2.345, "bond_order": 0.98, "charge": 0.41, "angle_from_the_leaving_atom": 103}, {"atoms": "Si2–F5", "group": "F", "length_ang": 3.277, "bond_order": 0, "charge": -0.69, "hydrogen_bonds_accepted": 3, "angle_from_the_leaving_atom": 168}, {"atoms": "Si2–H12", "group": "H", "length_ang": 1.48, "bond_order": 0.94, "charge": -0.1, "angle_from_the_leaving_atom": 104}]}, {"point": "intermediate 1", "what": "an adduct", "molecules": "Si₃H₇BrF⁻ + 3 H₂O", "free_energy_at_25_C_kJ_per_mol": {"ωB97M-V": -44.1, "PBE0-D3(BJ)": -32.6, "r²SCAN-D4": -36.6, "LC-ωPBE-D3(BJ)": -31.3, "ωB97M-V in C-PCM": -56.7}, "energy_without_thermal_terms_by_ωB97M-V_kJ_per_mol": -112.7, "centre": "Si2", "centre's_charge": 0.63, "centre's_neighbours": [{"atoms": "Si2–Br4", "group": "Br, which leaves", "length_ang": 2.984, "bond_order": 0.22, "charge": -0.71, "hydrogen_bonds_accepted": 1}, {"atoms": "Si2–Si1", "group": "SiH₃", "length_ang": 2.343, "bond_order": 0.98, "charge": 0.37, "angle_from_the_leaving_atom": 79}, {"atoms": "Si2–Si3", "group": "SiH₃", "length_ang": 2.343, "bond_order": 0.98, "charge": 0.39, "angle_from_the_leaving_atom": 79}, {"atoms": "Si2–F5", "group": "F", "length_ang": 1.704, "bond_order": 0.49, "charge": -0.61, "hydrogen_bonds_accepted": 1, "angle_from_the_leaving_atom": 177}, {"atoms": "Si2–H12", "group": "H", "length_ang": 1.477, "bond_order": 0.93, "charge": -0.14, "angle_from_the_leaving_atom": 78}]}, {"point": "held point 2", "what": "No clearly lower saddle was found for this part, in which Si2–Br4 breaks. So B3LYP-D4 held that bond at a series of lengths, and relaxed each structure from its neighbour, starting from an arrangement that the learned potential had searched for. All of that scan lies under a minimum with the bond whole, in another arrangement, so this is that minimum, with the bond held. Any barrier between the two arrangements isn't counted.", "scan's_lengths_ang": [2.99, 3.01], "scan's_B3LYP-D4_energies_above_a_minimum_with_the_bond_whole_kJ_per_mol": [-2.6, -2.9], "free_energy_at_25_C_kJ_per_mol": {"ωB97M-V": -43.2, "PBE0-D3(BJ)": -31.7, "r²SCAN-D4": -35.8, "LC-ωPBE-D3(BJ)": -30.4, "ωB97M-V in C-PCM": -55.9}, "energy_without_thermal_terms_by_ωB97M-V_kJ_per_mol": -112.7, "centre": "Si2", "centre's_charge": 0.63, "centre's_neighbours": [{"atoms": "Si2–Br4", "group": "Br, which leaves", "length_ang": 2.984, "bond_order": 0.22, "charge": -0.71, "hydrogen_bonds_accepted": 1}, {"atoms": "Si2–Si1", "group": "SiH₃", "length_ang": 2.343, "bond_order": 0.98, "charge": 0.37, "angle_from_the_leaving_atom": 79}, {"atoms": "Si2–Si3", "group": "SiH₃", "length_ang": 2.343, "bond_order": 0.98, "charge": 0.39, "angle_from_the_leaving_atom": 79}, {"atoms": "Si2–F5", "group": "F", "length_ang": 1.704, "bond_order": 0.49, "charge": -0.61, "hydrogen_bonds_accepted": 1, "angle_from_the_leaving_atom": 177}, {"atoms": "Si2–H12", "group": "H", "length_ang": 1.477, "bond_order": 0.93, "charge": -0.14, "angle_from_the_leaving_atom": 78}]}, {"point": "the products' complex", "molecules": "Si₃H₇F + Br⁻ + 3 H₂O", "free_energy_at_25_C_kJ_per_mol": {"ωB97M-V": -51.3, "PBE0-D3(BJ)": -40.8, "r²SCAN-D4": -44.5, "LC-ωPBE-D3(BJ)": -39.6, "ωB97M-V in C-PCM": -62.0}, "energy_without_thermal_terms_by_ωB97M-V_kJ_per_mol": -118.5, "centre": "Si2", "centre's_charge": 0.68, "centre's_neighbours": [{"atoms": "Si2–Br4", "group": "Br, which leaves", "length_ang": 3.161, "bond_order": 0.15, "charge": -0.7, "hydrogen_bonds_accepted": 2}, {"atoms": "Si2–Si1", "group": "SiH₃", "length_ang": 2.348, "bond_order": 0.97, "charge": 0.37}, {"atoms": "Si2–Si3", "group": "SiH₃", "length_ang": 2.348, "bond_order": 0.97, "charge": 0.37}, {"atoms": "Si2–F5", "group": "F", "length_ang": 1.674, "bond_order": 0.54, "charge": -0.62, "hydrogen_bonds_accepted": 0}, {"atoms": "Si2–H12", "group": "H", "length_ang": 1.479, "bond_order": 0.92, "charge": -0.15}]}], "barrier": {"at_25_C_kJ_per_mol": {"ωB97M-V": 32.4, "PBE0-D3(BJ)": 37.0, "r²SCAN-D4": 32.0, "LC-ωPBE-D3(BJ)": 34.9, "ωB97M-V in C-PCM": 38.5}, "range_over_the_methods_kJ_per_mol": 6.5, "that_range_as_percent_of_ωB97M-V's_barrier": 20, "by_ωB97M-V_it_runs": "from the separate reactants to held point 1", "its_parts_by_ωB97M-V_kJ_per_mol": {"energy_in_a_vacuum": -66.4, "the_continuum": 37.6, "zero_point_energy": 6.6, "thermal_enthalpy": 0.4, "minus_T_times_entropy": 54.1}, "the_same_rise_by_the_structures'_B3LYP-D4_kJ_per_mol": 39.6}, "rates": [{"celsius": 25, "barrier_by_ωB97M-V_kJ_per_mol": 32.4, "log10_of_the_rate_per_second_with_1_mol_per_L_of_etchant": {"ωB97M-V": 7.1, "PBE0-D3(BJ)": 6.3, "r²SCAN-D4": 7.2, "LC-ωPBE-D3(BJ)": 6.7, "ωB97M-V in C-PCM": 6.0}, "log10_of_the_dilute_rate_constant_from_the_separate_reactants_by_ωB97M-V_L_per_mol_s": 7.1}, {"celsius": 80, "barrier_by_ωB97M-V_kJ_per_mol": 42.6, "log10_of_the_rate_per_second_with_1_mol_per_L_of_etchant": {"ωB97M-V": 6.6, "PBE0-D3(BJ)": 6.0, "r²SCAN-D4": 6.6, "LC-ωPBE-D3(BJ)": 6.3, "ωB97M-V in C-PCM": 5.7}}], "ways_into_side_wells": [{"from": "the reactants' complex", "to": "an adduct", "point": "saddle 1", "what": "Between the two ends of its descents, Si2–O8 forms.", "unstable_mode_per_cm": "26i", "that_mode_mostly_changes": ["Si2–O8"], "free_energy_at_25_C_kJ_per_mol": {"ωB97M-V": 52.2, "PBE0-D3(BJ)": 51.7, "r²SCAN-D4": 49.9, "LC-ωPBE-D3(BJ)": 54.4, "ωB97M-V in C-PCM": 51.2}, "energy_without_thermal_terms_by_ωB97M-V_kJ_per_mol": -16.4, "centre": "Si2", "centre's_charge": 0.34, "centre's_neighbours": [{"atoms": "Si2–Br4", "group": "Br, which leaves", "length_ang": 2.302, "bond_order": 0.86, "charge": -0.33, "hydrogen_bonds_accepted": 0}, {"atoms": "Si2–Si1", "group": "SiH₃", "length_ang": 2.346, "bond_order": 0.98, "charge": 0.41, "angle_from_the_leaving_atom": 105}, {"atoms": "Si2–Si3", "group": "SiH₃", "length_ang": 2.347, "bond_order": 0.98, "charge": 0.41, "angle_from_the_leaving_atom": 106}, {"atoms": "Si2–O8", "group": "OH₂", "length_ang": 3.611, "bond_order": 0, "charge": -0.86, "hydrogen_bonds_accepted": 0, "angle_from_the_leaving_atom": 147}, {"atoms": "Si2–H12", "group": "H", "length_ang": 1.48, "bond_order": 0.94, "charge": -0.1, "angle_from_the_leaving_atom": 104}]}], "net_reaction": {"about": "That bond's reaction with the neutral reagent, between separate molecules in the continuum with no explicit water, each at 1 mol/L but for water, which is pure. Against eight measured equilibria, ωB97M-V's net reactions are 28 kJ/mol (109%) too favourable for the four in which HF replaces a borate's OH, and 6 (47%) off on average for the rest. Against the NBS tables (Wagman et al., J. Phys. Chem. Ref. Data 11, Suppl. 2, 1982), ωB97M-V in SMD hydrates a lone HF 14 kJ/mol (43%) too weakly, and a water 4 kJ/mol (16%) too strongly, which by itself makes the side with HF too high.", "smiles": "F + [SiH3][SiH]([SiH3])Br >> Br + F[SiH]([SiH3])[SiH3]", "free_energy_at_25_C_kJ_per_mol": {"ωB97M-V": -12.7, "PBE0-D3(BJ)": -2.8, "r²SCAN-D4": -14.4, "LC-ωPBE-D3(BJ)": -8.8, "CCSD(T)": -9.2, "ωB97M-V in C-PCM": -16.4}, "energy_without_thermal_terms_by_ωB97M-V_kJ_per_mol": -5.1}, "other_saddles_or_held_points": {"about": "These are the structures' own B3LYP-D4 energies, with no thermal terms, above the reactants' complex. None is on the paths above.", "list": [{"between": ["intermediate 1", "a side reaction's product"], "is_a_saddle": true, "energy_kJ_per_mol": -0.6, "changing_bonds_ang": ["Si–F 3.71", "Si–O 3.32"]}]}, "starts_in_the_search": 10267, "doubts": ["Some of these results are doubtful; see the notes after them."], "series": ["Si–Br, with H or SiH₃ on the centre, in which what changes is the number of SiH₃ groups on the centre", "SiH(SiH₃)₂–Br with each etchant"], "structures_ang": {"the separate cluster": ["Si -1.070 0.109 1.702", "Si 0.748 0.381 0.246", "Si 0.482 -0.657 -1.841", "Br 0.914 2.629 -0.170", "H -1.217 -1.329 2.048", "H -2.302 0.583 1.023", "H -0.848 0.899 2.940", "H 2.032 0.007 0.890", "H 0.410 -2.129 -1.657", "H 1.629 -0.319 -2.721", "H -0.778 -0.173 -2.461"], "the reactants' complex": ["Si -1.549 -1.267 -1.396", "Si -1.926 0.768 -0.296", "Si -0.203 2.351 -0.434", "Br -2.430 0.370 1.907", "F 0.640 -0.408 0.393", "O 2.608 -0.431 -1.297", "O 1.639 0.510 2.632", "O 0.685 -2.735 1.587", "H -1.389 -2.388 -0.440", "H -0.371 -1.176 -2.292", "H -2.733 -1.576 -2.250", "H -3.192 1.375 -0.796", "H 0.489 2.530 0.864", "H -0.786 3.669 -0.819", "H 0.772 1.972 -1.487", "H 2.468 0.344 -1.860", "H 1.842 -0.412 -0.658", "H 1.513 1.470 2.635", "H 1.240 0.208 1.773", "H 0.633 -1.867 1.104", "H 0.050 -3.306 1.130"], "held point 1": ["Si -1.948 -0.528 -1.359", "Si -0.408 1.181 -0.904", "Si 1.817 0.769 -1.520", "Br -1.056 2.878 -2.334", "F 0.396 -0.753 1.618", "O 2.064 1.152 2.151", "O -2.048 -0.314 2.346", "O 1.002 -2.955 0.409", "H -1.608 -1.793 -0.664", "H -3.309 -0.086 -0.960", "H -1.930 -0.761 -2.827", "H -0.559 1.784 0.439", "H 2.631 1.983 -1.254", "H 1.828 0.496 -2.981", "H 2.396 -0.391 -0.804", "H 1.601 1.974 1.934", "H 1.410 0.428 1.937", "H -2.233 0.604 2.100", "H -1.103 -0.468 2.059", "H 0.303 -3.101 -0.244", "H 0.754 -2.098 0.857"], "intermediate 1": ["Si -0.307 1.032 1.486", "Si 0.991 -0.464 0.234", "Si 3.233 -0.690 0.875", "Br 2.089 2.161 -0.664", "F 0.326 -1.969 0.678", "O -2.634 0.283 -1.447", "O -0.630 1.818 -2.669", "O -2.275 -2.214 -0.298", "H 0.547 1.775 2.449", "H -1.308 0.267 2.290", "H -1.060 2.001 0.655", "H 0.733 -0.515 -1.220", "H 4.156 -0.629 -0.287", "H 3.617 0.354 1.859", "H 3.440 -2.015 1.534", "H -3.010 0.836 -0.747", "H -2.486 -0.595 -1.020", "H -1.266 1.242 -2.189", "H 0.138 1.910 -2.069", "H -2.901 -2.337 0.432", "H -1.393 -2.252 0.121"], "held point 2": ["Si -0.307 1.032 1.486", "Si 0.991 -0.464 0.234", "Si 3.233 -0.690 0.875", "Br 2.089 2.161 -0.664", "F 0.326 -1.969 0.678", "O -2.634 0.283 -1.447", "O -0.630 1.818 -2.669", "O -2.275 -2.214 -0.298", "H 0.547 1.775 2.449", "H -1.308 0.267 2.290", "H -1.060 2.001 0.655", "H 0.733 -0.515 -1.220", "H 4.156 -0.629 -0.287", "H 3.617 0.354 1.859", "H 3.440 -2.015 1.534", "H -3.010 0.836 -0.747", "H -2.486 -0.595 -1.020", "H -1.266 1.242 -2.189", "H 0.138 1.910 -2.069", "H -2.901 -2.337 0.432", "H -1.393 -2.252 0.121"], "the products' complex": ["Si -0.059 2.687 -0.637", "Si 1.010 0.611 -0.885", "Si 2.928 0.269 0.426", "Br -0.124 0.500 2.064", "F 1.587 0.639 -2.456", "O -0.011 -2.821 1.342", "O -2.876 -0.227 0.365", "O -2.056 -2.679 -0.593", "H 0.104 3.468 -1.899", "H 0.546 3.488 0.457", "H -1.517 2.543 -0.395", "H 0.085 -0.542 -0.921", "H 2.879 -1.007 1.182", "H 4.120 0.207 -0.472", "H 3.148 1.394 1.370", "H -0.707 -2.837 0.647", "H 0.024 -1.880 1.609", "H -2.092 0.055 0.888", "H -2.974 0.460 -0.313", "H -2.382 -1.785 -0.327", "H -1.633 -2.541 -1.454"], "saddle 1": ["Si 1.016 -1.726 -1.430", "Si -0.674 -1.695 0.197", "Si 0.083 -1.299 2.382", "Br -1.526 -3.832 0.212", "F 0.568 2.505 -1.985", "O -1.836 1.874 -1.475", "O 1.565 2.093 0.316", "O -1.070 1.740 1.237", "H 1.986 -2.793 -1.076", "H 0.427 -2.019 -2.762", "H 1.719 -0.419 -1.473", "H -1.821 -0.848 -0.202", "H 0.764 -2.537 2.844", "H -1.061 -1.014 3.285", "H 1.054 -0.179 2.418", "H -0.884 2.105 -1.728", "H -1.978 0.975 -1.806", "H 2.026 1.242 0.280", "H 1.216 2.244 -0.621", "H -0.110 1.835 1.050", "H -1.464 1.749 0.336"]}, "notes_on_the_results": {"doubts": ["For saddle 1: the surface is so flat that the vibrations don't confirm it as a saddle.", "The highest point of the climb is held point 1, and no saddle, so the barrier is only a rough one."]}, "run_times": ["search by a learned potential (OrbMol-v2) plus a model of solvation, 6 runs (10 to 21 atoms): 17 to 1,033 s each on 16 vCPUs (AMD EPYC, Intel Xeon).", "convergence of saddles, with the descents to their ends, by B3LYP-D4 in C-PCM water, in PySCF, 5 runs (21 atoms): 236 to 558 s each on 8 vCPUs (AMD EPYC, Intel Xeon).", "relaxation of the lowest candidates by B3LYP-D4 in C-PCM water, in PySCF, 5 runs (21 atoms): 33 to 337 s each on 8 vCPUs (AMD EPYC, Intel Xeon).", "vibrations by B3LYP-D4 in C-PCM water, in PySCF, 6 runs (21 atoms): 361 to 484 s each on 16 vCPUs (AMD EPYC, Intel Xeon).", "def2-TZVPD single points in PySCF, in four functionals in SMD water, and in ωB97M-V also in C-PCM and a vacuum, 13 runs (2 to 21 atoms): 11 to 549 s each on 4 vCPUs (AMD EPYC, Intel Xeon).", "relaxed scan of a bond by B3LYP-D4 in C-PCM water, in PySCF (21 atoms): 86 s on 8 vCPUs (Intel Xeon).", "relaxation of the lowest candidates by B3LYP-D4 in C-PCM water, in PySCF, 5 runs (2 to 11 atoms): 12 to 149 s each on 4 vCPUs (AMD EPYC, Intel Xeon).", "vibrations by B3LYP-D4 in C-PCM water, in PySCF, 5 runs (2 to 11 atoms): 7 to 242 s each on 4 vCPUs (AMD EPYC, Intel Xeon).", "search by a learned potential (OrbMol-v2) plus a model of solvation, 2 runs (2 atoms): 11 to 18 s each on 4 vCPUs (AMD EPYC)."]}